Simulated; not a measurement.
{"formula": "GdBiCu2O2S2", "space_group": "P4mm", "property": "band gap", "method": {"name": "HSE06, without phonons or spin–orbit coupling, but for the values that name the coupling", "program": "dft", "known_error": "In our tests on 56 compounds of Tl, Pb or Bi, HSE06 without spin–orbit coupling missed the measured gap by 0.5 eV on average, and was usually too wide."}, "notes": ["Whether the gap is direct is judged in the zone of the magnetic cell, which is twice as large as the crystal's primitive cell and folds its bands.", "That is with the moments along c, and is only an estimate, since a magnet's band edges may be other states in the two methods.", "The remaining notes are on the crystal's structure and ground state.", "r²SCAN binds monovalent Cu in oxides too weakly against divalent Cu and the metal, by about 0.1 eV for each Cu atom in our test against measurement. So it makes Cu₂O unstable against CuO and Cu, though the real one is stable.", "r²SCAN can choose the wrong magnetic order, or give one to a crystal that really has none."], "structure": {"cell": {"a": 3.844, "c": 8.521}, "sites": [["Gd", "1a", 0, 0, 0], ["Bi", "1b", 0.5, 0.5, 0.2894], ["Cu", "2c", 0.5, 0, 0.6583], ["O", "2c", 0.5, 0, 0.1475], ["S", "1a", 0, 0, 0.4978], ["S", "1b", 0.5, 0.5, 0.8322]], "relaxed_in": "r²SCAN", "starting_structure": "a calculated one from the Open Quantum Materials Database"}, "values": {"band_gap_eV": 1.74, "gap_type": "direct", "least_direct_gap_eV": 1.74, "band_gap_with_spin_orbit_eV": 1.48}, "ground_state": {"method": "r²SCAN", "program": "dft", "energy_above_hull_meV_per_atom": 4, "band_gap_eV": 1.06, "band_gap_with_spin_orbit_eV": 0.81, "magnetic_order": "antiferromagnetic"}, "notes_on_the_results": {"notes": ["The gap with spin–orbit coupling is HSE06's, less the 0.26 eV that the coupling takes from the gap in r²SCAN on this structure."]}, "run_times": {"this_property": ["HSE06 single point with band energies (16 atoms, 32 k-points, bands at 2 k-points, spin-polarised): 54 s on 16 vCPUs (AMD EPYC)."]}}